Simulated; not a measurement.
{"formula": "Ca5Ni17Ge8", "space_group": "Amm2", "property": "Bader charges", "method": {"name": "r²SCAN, with Bader's analysis of the density", "program": "our DFT code", "known_error": "In our tests on over 100 crystals, our DFT code's and VASP's mean charges of an element differed by 0.01 e in the median, and by about 0.3 e at most, in perchlorates, where our DFT code's match a calculation with all the electrons."}, "notes": ["Sites are numbered by element in the order of the structure's list, and are given only where an element's atoms differ by 0.05 e or more.", "A Bader charge is not an oxidation state: in a salt it's usually smaller, and in an alloy it also counts how the atoms share the space.", "Our own script averages the atoms' charges, and gives any maximum of the density on a bond between two like atoms of a non-metal or metalloid to those atoms.", "Electrons between the atoms, as in an electride, count as an atom's unless the density has a maximum there."], "structure": {"cell": {"a": 3.987, "b": 25.004, "c": 8.922}, "sites": [["Ca", "2a", 0, 0, 0], ["Ca", "4d", 0, 0.1946, 0.2344], ["Ca", "4e", 0.5, 0.105, 0.5056], ["Ni", "2b", 0.5, 0, 0.2901], ["Ni", "4d", 0, 0.0486, 0.6963], ["Ni", "4d", 0, 0.0631, 0.2687], ["Ni", "4d", 0, 0.1118, 0.0187], ["Ni", "4d", 0, 0.2015, 0.576], ["Ni", "4d", 0, 0.2137, 0.9181], ["Ni", "4e", 0.5, 0.0848, 0.8533], ["Ni", "4e", 0.5, 0.1658, 0.0037], ["Ni", "4e", 0.5, 0.1983, 0.747], ["Ge", "2a", 0, 0, 0.4594], ["Ge", "2b", 0.5, 0, 0.738], ["Ge", "4d", 0, 0.1378, 0.7643], ["Ge", "4e", 0.5, 0.085, 0.1459], ["Ge", "4e", 0.5, 0.2402, 0.499]], "relaxed_in": "r²SCAN", "starting_structure": "a calculated one from the Materials Project"}, "values": {"mean_charges_e": {"Ca": 1.38, "Ni": -0.3, "Ge": -0.23}, "charges_of_unlike_sites_e": {"Ni1": -0.23, "Ni2": -0.36, "Ni3": -0.46, "Ni4": -0.25, "Ni5": -0.45, "Ni6": -0.25, "Ni7": -0.19, "Ni8": -0.29, "Ni9": -0.17, "Ge1": -0.24, "Ge2": -0.15, "Ge3": -0.11, "Ge4": -0.31, "Ge5": -0.31}, "mean_basin_volumes_Å3": {"Ca": 13.4, "Ni": 13.9, "Ge": 17.6}}, "ground_state": {"method": "r²SCAN", "program": "our DFT code", "energy_above_hull_meV_per_atom": 0, "magnetic_order": "none"}, "run_times": {"this_property": ["Our DFT code, r²SCAN single point with Bader charges (30 atoms, 192 k-points): 1.7 min on 16 vCPUs (AMD EPYC)."]}}